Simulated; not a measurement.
{"formula": "Ba6GaBr5", "space_group": "C2/m", "property": "relaxed structure and formation energy", "method": {"name": "r²SCAN+rVV10", "program": "dft"}, "notes": ["A learned potential took the relaxation's first steps, and DFT finished it. No distortion of lower symmetry was looked for, except any that an order of spins or orbitals brings, so the crystal may be unstable against one.", "The hull is built from a list of measured and predicted phases of these elements, in the same method. Most of those were relaxed by a learned potential and then loosely by DFT, which in a few left the potential's cell as it was.", "The states at the Fermi level are averaged over about 0.1 eV.", "A label such as Ba1 counts that element's sites, in the structure's order.", "The formation energy is relative to bcc Ba, α-Ga and solid Br₂.", "Our list of phases has no other structure of this formula, so none was compared."], "structure": {"cell": {"a": 8.219, "b": 14.123, "c": 8.149, "beta": 109.21}, "sites": [["Ba", "4i", 0.2392, 0, 0.7554], ["Ba", "8j", 0.2406, 0.1609, 0.2405], ["Ga", "2a", 0, 0, 0], ["Br", "2d", 0, 0.5, 0.5], ["Br", "4g", 0, 0.3349, 0], ["Br", "4h", 0, 0.1707, 0.5]], "relaxed_in": "r²SCAN+rVV10", "before_relaxation": {"source": "a calculated one from the Alexandria database", "space_group": "C2/m", "cell": {"a": 8.389, "b": 14.436, "c": 8.317, "beta": 109.25}, "sites": [["Ba", "4i", 0.2362, 0, 0.7577], ["Ba", "8j", 0.2377, 0.1592, 0.2381], ["Ga", "2a", 0, 0, 0], ["Br", "2d", 0, 0.5, 0.5], ["Br", "4g", 0, 0.3348, 0], ["Br", "4h", 0, 0.1711, 0.5]]}}, "values": {"formation_energy_eV_per_atom": -1.686, "energy_above_hull_meV_per_atom": 6, "cohesive_energy_eV_per_atom": 3.67, "band_gap_eV": 0.0, "states_at_fermi_level_per_eV_per_atom": 0.4, "unenhanced_sommerfeld_coefficient_mJ_per_K2_per_mol_of_atoms": 0.94, "density_g_per_cm3": 4.81, "volume_Å3_per_atom": 37.22, "magnetic_order": "none", "dimensions_of_bonding": 3, "is_polar": false, "nearest_neighbours_Å": {"Ba–Ga": 3.22, "Ba–Br": 3.34}, "neighbours": {"Ba1": "1 Ga at 3.23 Å and 5 Br (2 at 3.35, 2 at 3.36 and 1 at 3.44 Å)", "Ba2": "1 Ga at 3.22 Å and 5 Br (2 at 3.34, 2 at 3.35 and 1 at 3.42 Å)", "Ga": "6 Ba (4 at 3.22 and 2 at 3.23 Å) [octahedron]", "Br1": "6 Ba (4 at 3.35 and 2 at 3.44 Å)", "Br2": "6 Ba (2 at 3.34 and 4 at 3.35 Å)", "Br3": "6 Ba (2 at 3.34, 2 at 3.36 and 2 at 3.42 Å)"}, "lowest_mixture_of_other_formulas": [{"formula": "Ba5GaBr4", "space_group": "I4/m", "share_of_atoms": 0.833, "formation_energy_eV_per_atom": -1.648, "structure_is_from": "Alexandria"}, {"formula": "BaBr2", "space_group": "Pnma", "share_of_atoms": 0.125, "formation_energy_eV_per_atom": -2.556, "structure_is_from": "the Materials Project"}, {"formula": "Ba", "share_of_atoms": 0.042}], "energy_above_that_mixture_meV_per_atom": 6}, "notes_on_the_results": {"notes": ["Through its 5 Br, each Ba shares edges with 8 Ba, and corners with 9 Ba (Ba–Br–Ba 85 to 180°). That count leaves out Ga.", "The relaxed crystal is itself among the listed phases, one from Alexandria.", "No moments survive from a start with parallel spins."], "on_the_method": {"known_error": "On compounds with a large volume per atom in our tests, it missed measured formation enthalpies by 0.06 eV per atom and volumes by 1.7% on average. Its competing phases and elements may have used any of our builds. Put on one zero, their energies agreed within 0.13 meV per atom in nine of ten, but about one magnetic run in fifty ended in another state."}}, "run_times": {"relaxation_and_ground_state": ["The learned potential PET-MAD, first guess at the structure, which DFT may not use (12 atoms): 11 s on 4 vCPUs (Intel Xeon).", "r²SCAN+rVV10 single point (12 atoms, 3×3×3 k-mesh, spin-polarised): 27 s on 4 vCPUs (Intel Xeon).", "r²SCAN+rVV10 single point, 2 runs (12 atoms, 80 k-points, light settings): 7 s and 12 s (spin-polarised) on 16 vCPUs (Intel Xeon).", "r²SCAN+rVV10 relaxation, 2 runs (12 atoms): 23 s (100 k-points, 5 steps) and 27 s (6×6×6 k-mesh, 2 steps) on 16 vCPUs (Intel Xeon).", "r²SCAN+rVV10 single point with band energies (12 atoms, 5×5×5 k-mesh, bands at 150 k-points): 29 s on 16 vCPUs (Intel Xeon).", "Together these used 29 vCPU-minutes."]}}